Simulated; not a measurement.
{"material": "amorphous Be₂Ga₂O₅ on 4H-SiC", "family": "amorphous insulators on GaN and silicon carbide", "design": {"channel": "4H-SiC", "host": "Be", "guest": "Ga", "share": 0.5, "nitrogen": 0}, "what": "one periodic stack of amorphous Be₂Ga₂O₅ and 4H-SiC(0001), with two interfaces", "formula": "Be28Ga28C120H24O82Si120", "method": "Quenched from the melt with the learned potential PET-MAD, and partly relaxed in r²SCAN with the channel's inner planes held. The barriers use this stack's line-up, HSE06 edges for the channel, and dielectric-dependent PBE0 edges for the vibrating glass. The channel is two mirrored halves, whose backs are capped with hydrogen and face each other across a gap.", "check_against_measurements": {"summary": "Barriers for holes were compared with 18 photoemission values from three groups, mostly of simple oxides on GaN. A change of insulator within one group's values was 0.63 eV off, against 1.03 eV for predicting no change, but among the metal oxides alone it was hardly better than predicting no change. Barriers for electrons failed the same check (1.6 eV off, no better than no change), and oxynitrides, the interface's own dipole and the other properties are unchecked.", "properties": {"barrier for holes": {"bar": "missed, with an error in a change of 0.63 eV, where 0.5 was allowed and predicting no change gives 1.03", "least_change_taken_as_resolved": "0.65 eV"}}, "failed": {"barrier for electrons": "an error in a change of 1.63 eV, against a bar of 0.50 and 1.60 for predicting no change"}}, "known_limit": "Against 12 measured cases on GaN and SiC, ten of this method's conduction edges were within about 0.8 eV, as often high as low. MgO's was about 3 eV too low, and that of an oxide of Al and Ti 1.5 eV too high. So a change in the barrier for electrons between insulators was no better than predicting none.", "caveats": ["By our own rule, a cell is partly crystallised if its cations' strongest Bragg peak is over half a perfect crystal's. Glassy ones have 0.15 to 0.4 of it, and some lie between.", "The hybrid's gaps of these glasses can miss those of real films by about 2 eV either way. Silica's is 9.9 eV against a measured 8.9 (Afanas'ev and Stesmans, 2000), and MgO's barriers on GaN are 2.3 eV for holes and 0.1 for electrons, against a measured 1.2 and 2.8 (Supardan and colleagues, 2019)."], "quench_ps": 14.4, "partly_crystallised": false, "strongest_bragg_peak_of_the_cations": 0.178, "barriers_ev": {"electrons": -0.24, "holes": 3.061}, "r2scan_gap_at_one_k_point_ev": 2.181, "largest_force_left_ev_angstrom": 0.135, "structure_from_learned_potential": {"lattice_angstrom": [[9.228, 5.328, 0.0], [-9.228, 5.328, 0.0], [0.0, 0.0, 46.065]], "sites_fractional": [["Si", 0.9959, 0.5002, 0.5959], ["Si", 0.1723, 0.8367, 0.5925], ["Si", 0.0027, 0.003, 0.5956], ["Si", 0.1713, 0.3412, 0.5975], ["Si", 0.3334, 0.6672, 0.594], ["Si", 0.3357, 0.1713, 0.595], ["Si", 0.5112, 0.5097, 0.5969], ["Si", 0.6667, 0.8363, 0.5953], ["Si", 0.4998, 0.9994, 0.5944], ["Si", 0.6669, 0.3365, 0.594], ["Si", 0.839, 0.6706, 0.5936], ["Si", 0.8279, 0.1669, 0.5969], ["C", 0.1649, 0.6648, 0.5811], ["C", 0.3373, 0.0047, 0.5802], ["C", 0.1678, 0.1722, 0.5821], ["C", 0.3401, 0.5037, 0.5823], ["C", 0.5001, 0.8335, 0.5806], ["C", 0.5019, 0.3396, 0.5821], ["C", 0.672, 0.6731, 0.5814], ["C", 0.8339, 0.0031, 0.5828], ["C", 0.6652, 0.1683, 0.5814], ["C", 0.8339, 0.5013, 0.5802], ["C", 0.0044, 0.8372, 0.5808], ["C", 0.9987, 0.3337, 0.5834], ["Si", 0.1658, 0.6657, 0.5401], ["Si", 0.3343, 0.0011, 0.5398], ["Si", 0.1666, 0.168, 0.5409], ["Si", 0.335, 0.5003, 0.5409], ["Si", 0.5, 0.8331, 0.54], ["Si", 0.5, 0.3348, 0.5406], ["Si", 0.667, 0.6676, 0.5404], ["Si", 0.8335, 0.0009, 0.541], ["Si", 0.6664, 0.1669, 0.5404], ["Si", 0.8337, 0.5, 0.5399], ["Si", 0.0007, 0.8341, 0.54], ["Si", 0.9994, 0.333, 0.5413], ["C", 0.1667, 0.5, 0.5267], ["C", 0.3333, 0.8333, 0.5267], ["C", 0.1667, 1.0, 0.5267], ["C", 0.3333, 0.3333, 0.5267], ["C", 0.5, 0.6667, 0.5267], ["C", 0.5, 0.1667, 0.5267], ["C", 0.6667, 0.5, 0.5267], ["C", 0.8333, 0.8333, 0.5267], ["C", 0.6667, 1.0, 0.5267], ["C", 0.8333, 0.3333, 0.5267], ["C", 0.0, 0.6667, 0.5267], ["C", 0.0, 0.1667, 0.5267], ["Si", 0.1667, 0.5, 0.4856], ["Si", 0.3333, 0.8333, 0.4856], ["Si", 0.1667, 1.0, 0.4856], ["Si", 0.3333, 0.3333, 0.4856], ["Si", 0.5, 0.6667, 0.4856], ["Si", 0.5, 0.1667, 0.4856], ["Si", 0.6667, 0.5, 0.4856], ["Si", 0.8333, 0.8333, 0.4856], ["Si", 0.6667, 1.0, 0.4856], ["Si", 0.8333, 0.3333, 0.4856], ["Si", 0.0, 0.6667, 0.4856], ["Si", 0.0, 0.1667, 0.4856], ["C", 0.1667, 0.6667, 0.4719], ["C", 0.3333, 0.0, 0.4719], ["C", 0.1667, 0.1667, 0.4719], ["C", 0.3333, 0.5, 0.4719], ["C", 0.5, 0.8333, 0.4719], ["C", 0.5, 0.3333, 0.4719], ["C", 0.6667, 0.6667, 0.4719], ["C", 0.8333, 0.0, 0.4719], ["C", 0.6667, 0.1667, 0.4719], ["C", 0.8333, 0.5, 0.4719], ["C", 0.0, 0.8333, 0.4719], ["C", 0.0, 0.3333, 0.4719], ["Si", 0.1667, 0.6667, 0.4309], ["Si", 0.3333, 0.0, 0.4309], ["Si", 0.1667, 0.1667, 0.4309], ["Si", 0.3333, 0.5, 0.4309], ["Si", 0.5, 0.8333, 0.4309], ["Si", 0.5, 0.3333, 0.4309], ["Si", 0.6667, 0.6667, 0.4309], ["Si", 0.8333, 0.0, 0.4309], ["Si", 0.6667, 0.1667, 0.4309], ["Si", 0.8333, 0.5, 0.4309], ["Si", 0.0, 0.8333, 0.4309], ["Si", 0.0, 0.3333, 0.4309], ["C", 1.0, 0.5, 0.4174], ["C", 0.1667, 0.8333, 0.4174], ["C", 0.0, 0.0, 0.4174], ["C", 0.1667, 0.3333, 0.4174], ["C", 0.3333, 0.6667, 0.4174], ["C", 0.3333, 0.1667, 0.4174], ["C", 0.5, 0.5, 0.4174], ["C", 0.6667, 0.8333, 0.4174], ["C", 0.5, 1.0, 0.4174], ["C", 0.6667, 0.3333, 0.4174], ["C", 0.8333, 0.6667, 0.4174], ["C", 0.8333, 0.1667, 0.4174], ["Si", 1.0, 0.5, 0.3763], ["Si", 0.1667, 0.8333, 0.3763], ["Si", 0.0, 0.0, 0.3763], ["Si", 0.1667, 0.3333, 0.3763], ["Si", 0.3333, 0.6667, 0.3763], ["Si", 0.3333, 0.1667, 0.3763], ["Si", 0.5, 0.5, 0.3763], ["Si", 0.6667, 0.8333, 0.3763], ["Si", 0.5, 1.0, 0.3763], ["Si", 0.6667, 0.3333, 0.3763], ["Si", 0.8333, 0.6667, 0.3763], ["Si", 0.8333, 0.1667, 0.3763], ["C", 0.1667, 0.6667, 0.3626], ["C", 0.3333, 0.0, 0.3626], ["C", 0.1667, 0.1667, 0.3626], ["C", 0.3333, 0.5, 0.3626], ["C", 0.5, 0.8333, 0.3626], ["C", 0.5, 0.3333, 0.3626], ["C", 0.6667, 0.6667, 0.3626], ["C", 0.8333, 0.0, 0.3626], ["C", 0.6667, 0.1667, 0.3626], ["C", 0.8333, 0.5, 0.3626], ["C", 0.0, 0.8333, 0.3626], ["C", 0.0, 0.3333, 0.3626], ["H", 0.1667, 0.6667, 0.3393], ["H", 0.3333, 0.0, 0.3393], ["H", 0.1667, 0.1667, 0.3393], ["H", 0.3333, 0.5, 0.3393], ["H", 0.5, 0.8333, 0.3393], ["H", 0.5, 0.3333, 0.3393], ["H", 0.6667, 0.6667, 0.3393], ["H", 0.8333, 0.0, 0.3393], ["H", 0.6667, 0.1667, 0.3393], ["H", 0.8333, 0.5, 0.3393], ["H", 0.0, 0.8333, 0.3393], ["H", 0.0, 0.3333, 0.3393], ["Si", 0.9979, 0.5034, 0.9995], ["Si", 0.1647, 0.8338, 0.0012], ["Si", 0.9971, 0.001, 0.9988], ["Si", 0.1671, 0.3331, 0.9979], ["Si", 0.3303, 0.6686, 0.9995], ["Si", 0.3369, 0.1691, 0.9996], ["Si", 0.4989, 0.5002, 0.9989], ["Si", 0.663, 0.8332, 0.0021], ["Si", 0.498, 0.9992, 0.0008], ["Si", 0.6679, 0.3338, 0.0008], ["Si", 0.8328, 0.6724, 0.0006], ["Si", 0.8348, 0.1682, 0.9971], ["C", 0.1643, 0.6674, 0.014], ["C", 0.332, 0.0007, 0.0138], ["C", 0.1661, 0.1661, 0.0121], ["C", 0.3313, 0.5002, 0.0124], ["C", 0.4974, 0.8334, 0.0143], ["C", 0.5011, 0.3346, 0.0137], ["C", 0.6647, 0.6663, 0.0139], ["C", 0.8332, 0.0026, 0.0131], ["C", 0.668, 0.1659, 0.013], ["C", 0.8318, 0.5037, 0.0137], ["C", 0.9999, 0.8374, 0.0138], ["C", 0.0002, 0.3345, 0.0118], ["Si", 0.1662, 0.6664, 0.0547], ["Si", 0.3331, 0.0003, 0.0548], ["Si", 0.1664, 0.1664, 0.054], ["Si", 0.3325, 0.4997, 0.0539], ["Si", 0.4993, 0.8332, 0.0549], ["Si", 0.5002, 0.3337, 0.0545], ["Si", 0.6661, 0.6658, 0.0548], ["Si", 0.8339, 0.0013, 0.0544], ["Si", 0.6675, 0.1663, 0.0543], ["Si", 0.833, 0.5008, 0.0546], ["Si", 0.0001, 0.8345, 0.0548], ["Si", 0.0002, 0.3334, 0.0537], ["C", 0.1667, 0.5, 0.0682], ["C", 0.3333, 0.8333, 0.0682], ["C", 0.1667, 1.0, 0.0682], ["C", 0.3333, 0.3333, 0.0682], ["C", 0.5, 0.6667, 0.0682], ["C", 0.5, 0.1667, 0.0682], ["C", 0.6667, 0.5, 0.0682], ["C", 0.8333, 0.8333, 0.0682], ["C", 0.6667, 1.0, 0.0682], ["C", 0.8333, 0.3333, 0.0682], ["C", 0.0, 0.6667, 0.0682], ["C", 0.0, 0.1667, 0.0682], ["Si", 0.1667, 0.5, 0.1093], ["Si", 0.3333, 0.8333, 0.1093], ["Si", 0.1667, 1.0, 0.1093], ["Si", 0.3333, 0.3333, 0.1093], ["Si", 0.5, 0.6667, 0.1093], ["Si", 0.5, 0.1667, 0.1093], ["Si", 0.6667, 0.5, 0.1093], ["Si", 0.8333, 0.8333, 0.1093], ["Si", 0.6667, 1.0, 0.1093], ["Si", 0.8333, 0.3333, 0.1093], ["Si", 0.0, 0.6667, 0.1093], ["Si", 0.0, 0.1667, 0.1093], ["C", 0.1667, 0.6667, 0.123], ["C", 0.3333, 0.0, 0.123], ["C", 0.1667, 0.1667, 0.123], ["C", 0.3333, 0.5, 0.123], ["C", 0.5, 0.8333, 0.123], ["C", 0.5, 0.3333, 0.123], ["C", 0.6667, 0.6667, 0.123], ["C", 0.8333, 0.0, 0.123], ["C", 0.6667, 0.1667, 0.123], ["C", 0.8333, 0.5, 0.123], ["C", 0.0, 0.8333, 0.123], ["C", 0.0, 0.3333, 0.123], ["Si", 0.1667, 0.6667, 0.164], ["Si", 0.3333, 0.0, 0.164], ["Si", 0.1667, 0.1667, 0.164], ["Si", 0.3333, 0.5, 0.164], ["Si", 0.5, 0.8333, 0.164], ["Si", 0.5, 0.3333, 0.164], ["Si", 0.6667, 0.6667, 0.164], ["Si", 0.8333, 0.0, 0.164], ["Si", 0.6667, 0.1667, 0.164], ["Si", 0.8333, 0.5, 0.164], ["Si", 0.0, 0.8333, 0.164], ["Si", 0.0, 0.3333, 0.164], ["C", 1.0, 0.5, 0.1775], ["C", 0.1667, 0.8333, 0.1775], ["C", 0.0, 0.0, 0.1775], ["C", 0.1667, 0.3333, 0.1775], ["C", 0.3333, 0.6667, 0.1775], ["C", 0.3333, 0.1667, 0.1775], ["C", 0.5, 0.5, 0.1775], ["C", 0.6667, 0.8333, 0.1775], ["C", 0.5, 1.0, 0.1775], ["C", 0.6667, 0.3333, 0.1775], ["C", 0.8333, 0.6667, 0.1775], ["C", 0.8333, 0.1667, 0.1775], ["Si", 1.0, 0.5, 0.2186], ["Si", 0.1667, 0.8333, 0.2186], ["Si", 0.0, 0.0, 0.2186], ["Si", 0.1667, 0.3333, 0.2186], ["Si", 0.3333, 0.6667, 0.2186], ["Si", 0.3333, 0.1667, 0.2186], ["Si", 0.5, 0.5, 0.2186], ["Si", 0.6667, 0.8333, 0.2186], ["Si", 0.5, 1.0, 0.2186], ["Si", 0.6667, 0.3333, 0.2186], ["Si", 0.8333, 0.6667, 0.2186], ["Si", 0.8333, 0.1667, 0.2186], ["C", 0.1667, 0.6667, 0.2323], ["C", 0.3333, 0.0, 0.2323], ["C", 0.1667, 0.1667, 0.2323], ["C", 0.3333, 0.5, 0.2323], ["C", 0.5, 0.8333, 0.2323], ["C", 0.5, 0.3333, 0.2323], ["C", 0.6667, 0.6667, 0.2323], ["C", 0.8333, 0.0, 0.2323], ["C", 0.6667, 0.1667, 0.2323], ["C", 0.8333, 0.5, 0.2323], ["C", 0.0, 0.8333, 0.2323], ["C", 0.0, 0.3333, 0.2323], ["H", 0.1667, 0.6667, 0.2556], ["H", 0.3333, 0.0, 0.2556], ["H", 0.1667, 0.1667, 0.2556], ["H", 0.3333, 0.5, 0.2556], ["H", 0.5, 0.8333, 0.2556], ["H", 0.5, 0.3333, 0.2556], ["H", 0.6667, 0.6667, 0.2556], ["H", 0.8333, 0.0, 0.2556], ["H", 0.6667, 0.1667, 0.2556], ["H", 0.8333, 0.5, 0.2556], ["H", 0.0, 0.8333, 0.2556], ["H", 0.0, 0.3333, 0.2556], ["O", 0.3633, 0.9919, 0.9188], ["O", 0.2861, 0.427, 0.7363], ["Be", 0.0029, 0.7642, 0.9494], ["O", 0.7097, 0.256, 0.7892], ["Ga", 0.2801, 0.5044, 0.8403], ["Be", 0.7835, 0.1797, 0.8042], ["O", 0.6581, 0.1335, 0.9179], ["O", 0.5543, 0.5403, 0.633], ["O", 0.995, 0.7617, 0.9165], ["O", 0.777, 0.6273, 0.7754], ["Be", 0.4705, 0.9368, 0.6923], ["Be", 0.3903, 0.8202, 0.8466], ["Be", 0.9176, 0.6232, 0.6981], ["O", 0.2105, 0.9913, 0.6822], ["O", 0.4964, 0.4981, 0.9639], ["Be", 0.3548, 0.8291, 0.7398], ["O", 0.8292, 0.4477, 0.9173], ["Ga", 0.3102, 0.8226, 0.9426], ["Ga", 0.3764, 0.3465, 0.9393], ["Be", 0.7654, 0.8645, 0.889], ["O", 0.8347, 0.0922, 0.7849], ["Ga", 0.9981, 0.5987, 0.9019], ["O", 0.2041, 0.1837, 0.9138], ["Be", 0.5366, 0.3952, 0.7298], ["Be", 0.3355, 0.8303, 0.6406], ["Be", 0.3406, 0.7035, 0.6901], ["O", 0.6822, 0.4756, 0.8765], ["Ga", 0.8164, 0.3458, 0.6536], ["O", 0.2875, 0.5453, 0.6818], ["O", 0.522, 0.3149, 0.9196], ["O", 0.5001, 0.0895, 0.7056], ["O", 0.219, 0.0897, 0.7354], ["Ga", 0.0503, 0.163, 0.9369], ["Be", 0.603, 0.7958, 0.9366], ["O", 0.9773, 0.5081, 0.9647], ["O", 0.7838, 0.1477, 0.8377], ["O", 0.207, 0.8196, 0.7242], ["O", 0.7942, 0.5123, 0.6716], ["Be", 0.9421, 0.9036, 0.8431], ["O", 0.6548, 0.8391, 0.6315], ["O", 0.1849, 0.6597, 0.914], ["O", 0.3272, 0.6841, 0.9648], ["O", 0.8392, 0.6572, 0.6289], ["Ga", 0.5625, 0.9695, 0.8963], ["O", 0.2589, 0.7947, 0.8244], ["O", 0.5251, 0.8696, 0.8225], ["Ga", 0.5827, 0.1448, 0.7585], ["Ga", 0.0826, 0.8887, 0.7417], ["Be", 0.6564, 0.9789, 0.8413], ["O", 0.1969, 0.8476, 0.6279], ["Ga", 0.3284, 0.6204, 0.9027], ["Ga", 0.0897, 0.7617, 0.8389], ["O", 0.8182, 0.2688, 0.6882], ["Ga", 0.3532, 0.1344, 0.7037], ["Ga", 0.0792, 0.6276, 0.7497], ["Be", 0.0087, 0.8505, 0.8898], ["O", 0.8889, 0.8595, 0.874], ["Be", 0.8066, 0.1632, 0.9285], ["O", 0.3288, 0.8265, 0.6741], ["Ga", 0.9226, 0.3362, 0.725], ["O", 0.6836, 0.4463, 0.8251], ["O", 0.672, 0.3538, 0.6298], ["O", 0.9752, 0.99, 0.9614], ["Be", 0.253, 0.5178, 0.6486], ["O", 0.4458, 0.954, 0.765], ["O", 0.3351, 0.6642, 0.8636], ["O", 0.6334, 0.9801, 0.6812], ["O", 0.4332, 0.3318, 0.7028], ["O", 0.4829, 0.9946, 0.9653], ["Ga", 0.5102, 0.1581, 0.9413], ["O", 0.7901, 0.1552, 0.6324], ["O", 0.5779, 0.5538, 0.7307], ["O", 0.1265, 0.3356, 0.861], ["O", 0.4023, 0.4399, 0.8509], ["O", 0.173, 0.3157, 0.962], ["O", 0.9769, 0.4997, 0.6321], ["O", 0.0438, 0.7099, 0.6755], ["O", 0.8506, 0.7082, 0.9647], ["O", 0.6809, 0.3254, 0.9651], ["Be", 0.6772, 0.1317, 0.6999], ["O", 0.4953, 0.9711, 0.6299], ["O", 0.1564, 0.2566, 0.7814], ["Be", 0.9306, 0.7677, 0.7876], ["O", 0.4781, 0.7992, 0.9191], ["O", 0.9233, 0.1615, 0.9066], ["O", 0.6878, 0.9353, 0.8726], ["O", 0.7297, 0.1513, 0.7345], ["O", 0.4464, 0.8021, 0.715], ["O", 0.7162, 0.8626, 0.7304], ["O", 0.447, 0.9631, 0.8662], ["Be", 0.6995, 0.5117, 0.6443], ["Ga", 0.218, 0.4716, 0.7704], ["Ga", 0.4247, 0.5153, 0.7038], ["O", 0.3053, 0.5676, 0.8039], ["Ga", 0.0025, 0.0883, 0.7955], ["O", 0.0613, 0.7583, 0.773], ["O", 0.8498, 0.1713, 0.9611], ["O", 0.1863, 0.3756, 0.6319], ["Ga", 0.3781, 0.7965, 0.794], ["O", 0.6702, 0.8294, 0.9669], ["Ga", 0.2716, 0.3061, 0.881], ["Be", 0.6521, 0.9914, 0.646], ["O", 0.3571, 0.1812, 0.9641], ["O", 0.1538, 0.8267, 0.9649], ["O", 0.3225, 0.6709, 0.63], ["Ga", 0.1673, 0.2286, 0.7413], ["Ga", 0.9369, 0.1703, 0.8625], ["Ga", 0.7517, 0.7096, 0.7399], ["O", 0.7387, 0.8196, 0.9204], ["Be", 0.9417, 0.6247, 0.651], ["Be", 0.5939, 0.6926, 0.6498], ["Be", 0.8118, 0.833, 0.9511], ["Ga", 0.8212, 0.0425, 0.7459], ["Ga", 0.1741, 0.0033, 0.645], ["O", 0.1419, 0.8971, 0.8694], ["O", 0.5683, 0.3164, 0.7544], ["O", 0.0112, 0.9934, 0.6307], ["Ga", 0.6969, 0.4306, 0.7851], ["O", 0.3476, 0.4626, 0.9091], ["O", 0.3325, 0.1635, 0.63], ["O", 0.9616, 0.5929, 0.8607], ["O", 0.2798, 0.6857, 0.7605], ["O", 0.9165, 0.7553, 0.7196], ["Be", 0.674, 0.4134, 0.9065], ["O", 0.9442, 0.5221, 0.7208], ["O", 0.985, 0.0597, 0.8352], ["Ga", 0.5285, 0.3746, 0.8515], ["O", 0.9543, 0.797, 0.8218], ["O", 0.0317, 0.4336, 0.761], ["O", 0.57, 0.6924, 0.6824], ["O", 0.9871, 0.1878, 0.7268], ["Be", 0.7953, 0.5198, 0.8522], ["Be", 0.1854, 0.8274, 0.6888], ["Be", 0.8313, 0.4247, 0.9501], ["O", 0.9616, 0.9313, 0.7704], ["Ga", 0.3265, 0.0269, 0.8813], ["Be", 0.6075, 0.8325, 0.7025], ["O", 0.371, 0.2024, 0.8654]]}, "structure_after_r2scan": {"lattice_angstrom": [[9.228, 5.328, 0.0], [-9.228, 5.328, 0.0], [0.0, 0.0, 46.065]], "sites_fractional": [["Si", 0.9955, 0.497, 0.5956], ["Si", 0.172, 0.8339, 0.5927], ["Si", 0.0025, 0.0001, 0.5959], ["Si", 0.1706, 0.3379, 0.5972], ["Si", 0.3327, 0.664, 0.5939], ["Si", 0.335, 0.1682, 0.5952], ["Si", 0.5103, 0.506, 0.5967], ["Si", 0.6663, 0.8329, 0.5952], ["Si", 0.4993, 0.9965, 0.5945], ["Si", 0.666, 0.3331, 0.5939], ["Si", 0.8385, 0.6672, 0.594], ["Si", 0.8277, 0.1636, 0.5966], ["C", 0.1646, 0.6625, 0.5812], ["C", 0.3369, 0.0022, 0.5804], ["C", 0.1674, 0.1695, 0.5822], ["C", 0.3394, 0.501, 0.5823], ["C", 0.4998, 0.831, 0.5807], ["C", 0.5011, 0.3362, 0.5821], ["C", 0.6718, 0.6702, 0.5815], ["C", 0.8338, 0.0003, 0.5829], ["C", 0.6648, 0.1655, 0.5815], ["C", 0.8333, 0.4987, 0.5803], ["C", 0.0037, 0.8342, 0.5811], ["C", 0.9983, 0.331, 0.5833], ["Si", 0.1656, 0.6653, 0.5401], ["Si", 0.3344, 0.0008, 0.5399], ["Si", 0.1666, 0.1675, 0.541], ["Si", 0.3351, 0.4999, 0.5408], ["Si", 0.4999, 0.8326, 0.54], ["Si", 0.4997, 0.3341, 0.5406], ["Si", 0.6672, 0.6673, 0.5404], ["Si", 0.8336, 0.0003, 0.5409], ["Si", 0.6661, 0.1664, 0.5403], ["Si", 0.8335, 0.4996, 0.5399], ["Si", 0.0006, 0.8335, 0.5402], ["Si", 0.9992, 0.3324, 0.5412], ["C", 0.1667, 0.5, 0.5267], ["C", 0.3333, 0.8333, 0.5267], ["C", 0.1667, 1.0, 0.5267], ["C", 0.3333, 0.3333, 0.5267], ["C", 0.5, 0.6667, 0.5267], ["C", 0.5, 0.1667, 0.5267], ["C", 0.6667, 0.5, 0.5267], ["C", 0.8333, 0.8333, 0.5267], ["C", 0.6667, 1.0, 0.5267], ["C", 0.8333, 0.3333, 0.5267], ["C", 0.0, 0.6667, 0.5267], ["C", 0.0, 0.1667, 0.5267], ["Si", 0.1667, 0.5, 0.4856], ["Si", 0.3333, 0.8333, 0.4856], ["Si", 0.1667, 1.0, 0.4856], ["Si", 0.3333, 0.3333, 0.4856], ["Si", 0.5, 0.6667, 0.4856], ["Si", 0.5, 0.1667, 0.4856], ["Si", 0.6667, 0.5, 0.4856], ["Si", 0.8333, 0.8333, 0.4856], ["Si", 0.6667, 1.0, 0.4856], ["Si", 0.8333, 0.3333, 0.4856], ["Si", 0.0, 0.6667, 0.4856], ["Si", 0.0, 0.1667, 0.4856], ["C", 0.1667, 0.6667, 0.4719], ["C", 0.3333, 0.0, 0.4719], ["C", 0.1667, 0.1667, 0.4719], ["C", 0.3333, 0.5, 0.4719], ["C", 0.5, 0.8333, 0.4719], ["C", 0.5, 0.3333, 0.4719], ["C", 0.6667, 0.6667, 0.4719], ["C", 0.8333, 0.0, 0.4719], ["C", 0.6667, 0.1667, 0.4719], ["C", 0.8333, 0.5, 0.4719], ["C", 0.0, 0.8333, 0.4719], ["C", 0.0, 0.3333, 0.4719], ["Si", 0.1667, 0.6667, 0.4309], ["Si", 0.3333, 0.0, 0.4309], ["Si", 0.1667, 0.1667, 0.4309], ["Si", 0.3333, 0.5, 0.4309], ["Si", 0.5, 0.8333, 0.4309], ["Si", 0.5, 0.3333, 0.4309], ["Si", 0.6667, 0.6667, 0.4309], ["Si", 0.8333, 0.0, 0.4309], ["Si", 0.6667, 0.1667, 0.4309], ["Si", 0.8333, 0.5, 0.4309], ["Si", 0.0, 0.8333, 0.4309], ["Si", 0.0, 0.3333, 0.4309], ["C", 1.0, 0.5, 0.4174], ["C", 0.1667, 0.8333, 0.4174], ["C", 0.0, 0.0, 0.4174], ["C", 0.1667, 0.3333, 0.4174], ["C", 0.3333, 0.6667, 0.4174], ["C", 0.3333, 0.1667, 0.4174], ["C", 0.5, 0.5, 0.4174], ["C", 0.6667, 0.8333, 0.4174], ["C", 0.5, 1.0, 0.4174], ["C", 0.6667, 0.3333, 0.4174], ["C", 0.8333, 0.6667, 0.4174], ["C", 0.8333, 0.1667, 0.4174], ["Si", 1.0, 0.5, 0.3763], ["Si", 0.1667, 0.8333, 0.3763], ["Si", 0.0, 0.0, 0.3763], ["Si", 0.1667, 0.3333, 0.3763], ["Si", 0.3333, 0.6667, 0.3763], ["Si", 0.3333, 0.1667, 0.3763], ["Si", 0.5, 0.5, 0.3763], ["Si", 0.6667, 0.8333, 0.3763], ["Si", 0.5, 1.0, 0.3763], ["Si", 0.6667, 0.3333, 0.3763], ["Si", 0.8333, 0.6667, 0.3763], ["Si", 0.8333, 0.1667, 0.3763], ["C", 0.1667, 0.6667, 0.3626], ["C", 0.3333, 0.0, 0.3626], ["C", 0.1667, 0.1667, 0.3626], ["C", 0.3333, 0.5, 0.3626], ["C", 0.5, 0.8333, 0.3626], ["C", 0.5, 0.3333, 0.3626], ["C", 0.6667, 0.6667, 0.3626], ["C", 0.8333, 0.0, 0.3626], ["C", 0.6667, 0.1667, 0.3626], ["C", 0.8333, 0.5, 0.3626], ["C", 0.0, 0.8333, 0.3626], ["C", 0.0, 0.3333, 0.3626], ["H", 0.1667, 0.6667, 0.3393], ["H", 0.3333, 0.0, 0.3393], ["H", 0.1667, 0.1667, 0.3393], ["H", 0.3333, 0.5, 0.3393], ["H", 0.5, 0.8333, 0.3393], ["H", 0.5, 0.3333, 0.3393], ["H", 0.6667, 0.6667, 0.3393], ["H", 0.8333, 0.0, 0.3393], ["H", 0.6667, 0.1667, 0.3393], ["H", 0.8333, 0.5, 0.3393], ["H", 0.0, 0.8333, 0.3393], ["H", 0.0, 0.3333, 0.3393], ["Si", 0.9969, 0.5055, 0.9996], ["Si", 0.164, 0.8317, 0.001], ["Si", 0.9965, 0.9986, 0.999], ["Si", 0.1663, 0.3306, 0.9975], ["Si", 0.33, 0.6655, 0.9999], ["Si", 0.3362, 0.1666, 0.9997], ["Si", 0.4986, 0.4982, 0.9989], ["Si", 0.6634, 0.8314, 0.0019], ["Si", 0.4969, 0.996, 0.0011], ["Si", 0.6664, 0.3308, 0.0009], ["Si", 0.831, 0.6693, 0.0011], ["Si", 0.8334, 0.167, 0.9971], ["C", 0.1642, 0.666, 0.0141], ["C", 0.331, 0.9987, 0.0138], ["C", 0.1655, 0.1645, 0.0121], ["C", 0.3307, 0.4976, 0.0123], ["C", 0.4974, 0.8309, 0.0143], ["C", 0.5004, 0.3329, 0.0136], ["C", 0.6635, 0.6646, 0.0141], ["C", 0.8327, 0.0016, 0.013], ["C", 0.6665, 0.1635, 0.0132], ["C", 0.8302, 0.501, 0.0141], ["C", 0.9993, 0.8352, 0.0139], ["C", 0.9997, 0.3354, 0.0109], ["Si", 0.166, 0.6661, 0.0548], ["Si", 0.3326, 0.9998, 0.0547], ["Si", 0.1663, 0.166, 0.0539], ["Si", 0.3324, 0.4991, 0.0539], ["Si", 0.4995, 0.8328, 0.0549], ["Si", 0.5002, 0.3335, 0.0545], ["Si", 0.6657, 0.6654, 0.0548], ["Si", 0.8336, 0.0011, 0.0543], ["Si", 0.6671, 0.1657, 0.0544], ["Si", 0.8325, 0.5002, 0.0548], ["Si", 0.0002, 0.8342, 0.0548], ["Si", 0.0002, 0.3338, 0.0535], ["C", 0.1667, 0.5, 0.0682], ["C", 0.3333, 0.8333, 0.0682], ["C", 0.1667, 1.0, 0.0682], ["C", 0.3333, 0.3333, 0.0682], ["C", 0.5, 0.6667, 0.0682], ["C", 0.5, 0.1667, 0.0682], ["C", 0.6667, 0.5, 0.0682], ["C", 0.8333, 0.8333, 0.0682], ["C", 0.6667, 1.0, 0.0682], ["C", 0.8333, 0.3333, 0.0682], ["C", 0.0, 0.6667, 0.0682], ["C", 0.0, 0.1667, 0.0682], ["Si", 0.1667, 0.5, 0.1093], ["Si", 0.3333, 0.8333, 0.1093], ["Si", 0.1667, 1.0, 0.1093], ["Si", 0.3333, 0.3333, 0.1093], ["Si", 0.5, 0.6667, 0.1093], ["Si", 0.5, 0.1667, 0.1093], ["Si", 0.6667, 0.5, 0.1093], ["Si", 0.8333, 0.8333, 0.1093], ["Si", 0.6667, 1.0, 0.1093], ["Si", 0.8333, 0.3333, 0.1093], ["Si", 0.0, 0.6667, 0.1093], ["Si", 0.0, 0.1667, 0.1093], ["C", 0.1667, 0.6667, 0.123], ["C", 0.3333, 0.0, 0.123], ["C", 0.1667, 0.1667, 0.123], ["C", 0.3333, 0.5, 0.123], ["C", 0.5, 0.8333, 0.123], ["C", 0.5, 0.3333, 0.123], ["C", 0.6667, 0.6667, 0.123], ["C", 0.8333, 0.0, 0.123], ["C", 0.6667, 0.1667, 0.123], ["C", 0.8333, 0.5, 0.123], ["C", 0.0, 0.8333, 0.123], ["C", 0.0, 0.3333, 0.123], ["Si", 0.1667, 0.6667, 0.164], ["Si", 0.3333, 0.0, 0.164], ["Si", 0.1667, 0.1667, 0.164], ["Si", 0.3333, 0.5, 0.164], ["Si", 0.5, 0.8333, 0.164], ["Si", 0.5, 0.3333, 0.164], ["Si", 0.6667, 0.6667, 0.164], ["Si", 0.8333, 0.0, 0.164], ["Si", 0.6667, 0.1667, 0.164], ["Si", 0.8333, 0.5, 0.164], ["Si", 0.0, 0.8333, 0.164], ["Si", 0.0, 0.3333, 0.164], ["C", 1.0, 0.5, 0.1775], ["C", 0.1667, 0.8333, 0.1775], ["C", 0.0, 0.0, 0.1775], ["C", 0.1667, 0.3333, 0.1775], ["C", 0.3333, 0.6667, 0.1775], ["C", 0.3333, 0.1667, 0.1775], ["C", 0.5, 0.5, 0.1775], ["C", 0.6667, 0.8333, 0.1775], ["C", 0.5, 1.0, 0.1775], ["C", 0.6667, 0.3333, 0.1775], ["C", 0.8333, 0.6667, 0.1775], ["C", 0.8333, 0.1667, 0.1775], ["Si", 1.0, 0.5, 0.2186], ["Si", 0.1667, 0.8333, 0.2186], ["Si", 0.0, 0.0, 0.2186], ["Si", 0.1667, 0.3333, 0.2186], ["Si", 0.3333, 0.6667, 0.2186], ["Si", 0.3333, 0.1667, 0.2186], ["Si", 0.5, 0.5, 0.2186], ["Si", 0.6667, 0.8333, 0.2186], ["Si", 0.5, 1.0, 0.2186], ["Si", 0.6667, 0.3333, 0.2186], ["Si", 0.8333, 0.6667, 0.2186], ["Si", 0.8333, 0.1667, 0.2186], ["C", 0.1667, 0.6667, 0.2323], ["C", 0.3333, 0.0, 0.2323], ["C", 0.1667, 0.1667, 0.2323], ["C", 0.3333, 0.5, 0.2323], ["C", 0.5, 0.8333, 0.2323], ["C", 0.5, 0.3333, 0.2323], ["C", 0.6667, 0.6667, 0.2323], ["C", 0.8333, 0.0, 0.2323], ["C", 0.6667, 0.1667, 0.2323], ["C", 0.8333, 0.5, 0.2323], ["C", 0.0, 0.8333, 0.2323], ["C", 0.0, 0.3333, 0.2323], ["H", 0.1667, 0.6667, 0.2556], ["H", 0.3333, 0.0, 0.2556], ["H", 0.1667, 0.1667, 0.2556], ["H", 0.3333, 0.5, 0.2556], ["H", 0.5, 0.8333, 0.2556], ["H", 0.5, 0.3333, 0.2556], ["H", 0.6667, 0.6667, 0.2556], ["H", 0.8333, 0.0, 0.2556], ["H", 0.6667, 0.1667, 0.2556], ["H", 0.8333, 0.5, 0.2556], ["H", 0.0, 0.8333, 0.2556], ["H", 0.0, 0.3333, 0.2556], ["O", 0.3556, 0.9704, 0.9193], ["O", 0.2847, 0.409, 0.7363], ["Be", 0.9903, 0.7032, 0.9513], ["O", 0.7068, 0.2337, 0.7884], ["Ga", 0.2827, 0.4801, 0.8403], ["Be", 0.7811, 0.1587, 0.8036], ["O", 0.6529, 0.1106, 0.9176], ["O", 0.5534, 0.5345, 0.6329], ["O", 0.9857, 0.7173, 0.9173], ["O", 0.7775, 0.6077, 0.7754], ["Be", 0.4711, 0.9255, 0.693], ["Be", 0.3932, 0.7959, 0.8468], ["Be", 0.9181, 0.6082, 0.6979], ["O", 0.2091, 0.9793, 0.6822], ["O", 0.4978, 0.4939, 0.9636], ["Be", 0.3544, 0.8124, 0.7399], ["O", 0.832, 0.4092, 0.9169], ["Ga", 0.3009, 0.8048, 0.9429], ["Ga", 0.3853, 0.3379, 0.9395], ["Be", 0.7724, 0.8445, 0.8893], ["O", 0.8326, 0.0702, 0.7848], ["Ga", 0.9988, 0.565, 0.9009], ["O", 0.2016, 0.1656, 0.9138], ["Be", 0.5346, 0.3805, 0.73], ["Be", 0.336, 0.8251, 0.6406], ["Be", 0.341, 0.6928, 0.6899], ["O", 0.685, 0.4384, 0.876], ["Ga", 0.8151, 0.3347, 0.6529], ["O", 0.2879, 0.5348, 0.6818], ["O", 0.524, 0.296, 0.9196], ["O", 0.4997, 0.0763, 0.7074], ["O", 0.2173, 0.0721, 0.7358], ["Ga", 0.0536, 0.1543, 0.9368], ["Be", 0.6075, 0.7761, 0.9368], ["O", 0.9733, 0.5253, 0.9643], ["O", 0.7845, 0.1284, 0.8373], ["O", 0.2081, 0.8046, 0.7243], ["O", 0.7939, 0.5017, 0.6719], ["Be", 0.9458, 0.8796, 0.8439], ["O", 0.6541, 0.8333, 0.6316], ["O", 0.186, 0.6338, 0.9138], ["O", 0.3253, 0.6743, 0.965], ["O", 0.839, 0.6507, 0.6294], ["Ga", 0.5696, 0.9459, 0.8962], ["O", 0.2628, 0.7746, 0.8248], ["O", 0.5279, 0.8481, 0.8226], ["Ga", 0.5792, 0.1267, 0.757], ["Ga", 0.0825, 0.87, 0.7422], ["Be", 0.6606, 0.9586, 0.841], ["O", 0.1973, 0.8433, 0.6282], ["Ga", 0.3341, 0.6019, 0.9028], ["Ga", 0.0908, 0.7349, 0.8392], ["O", 0.8179, 0.2578, 0.6878], ["Ga", 0.3514, 0.1195, 0.704], ["Ga", 0.0807, 0.6097, 0.7497], ["Be", 0.0075, 0.8158, 0.8917], ["O", 0.8949, 0.8354, 0.8751], ["Be", 0.806, 0.1548, 0.9283], ["O", 0.3306, 0.8181, 0.6743], ["Ga", 0.9242, 0.3213, 0.7244], ["O", 0.6838, 0.423, 0.8245], ["O", 0.6708, 0.347, 0.6298], ["O", 0.9744, 0.9864, 0.9619], ["Be", 0.2535, 0.5114, 0.6481], ["O", 0.4459, 0.9361, 0.7651], ["O", 0.3399, 0.6409, 0.8634], ["O", 0.6328, 0.9697, 0.6813], ["O", 0.4318, 0.3169, 0.703], ["O", 0.4815, 0.9849, 0.9657], ["Ga", 0.5046, 0.1377, 0.9413], ["O", 0.7897, 0.1495, 0.6323], ["O", 0.576, 0.5391, 0.7308], ["O", 0.1275, 0.3119, 0.8607], ["O", 0.4047, 0.4152, 0.851], ["O", 0.1714, 0.3102, 0.9616], ["O", 0.9756, 0.4927, 0.632], ["O", 0.0444, 0.6971, 0.6756], ["O", 0.8489, 0.6983, 0.9654], ["O", 0.6814, 0.3198, 0.9654], ["Be", 0.6809, 0.1197, 0.6995], ["O", 0.4951, 0.9669, 0.6302], ["O", 0.1518, 0.2352, 0.7815], ["Be", 0.9314, 0.7469, 0.788], ["O", 0.4838, 0.7773, 0.9188], ["O", 0.9229, 0.1493, 0.9067], ["O", 0.6976, 0.9174, 0.8722], ["O", 0.7313, 0.1368, 0.734], ["O", 0.4474, 0.7892, 0.7149], ["O", 0.7168, 0.8471, 0.7303], ["O", 0.4488, 0.9363, 0.8671], ["Be", 0.6999, 0.5035, 0.6443], ["Ga", 0.2168, 0.4523, 0.7705], ["Ga", 0.424, 0.5014, 0.7034], ["O", 0.305, 0.5445, 0.8039], ["Ga", 0.9996, 0.0655, 0.7959], ["O", 0.0618, 0.7379, 0.7732], ["O", 0.849, 0.1761, 0.961], ["O", 0.1853, 0.3692, 0.6318], ["Ga", 0.3809, 0.7797, 0.794], ["O", 0.6747, 0.8257, 0.9668], ["Ga", 0.2728, 0.2832, 0.8811], ["Be", 0.6505, 0.9832, 0.6456], ["O", 0.3575, 0.1747, 0.9641], ["O", 0.1499, 0.814, 0.9648], ["O", 0.3221, 0.6654, 0.6301], ["Ga", 0.1654, 0.211, 0.7415], ["Ga", 0.9362, 0.1489, 0.8627], ["Ga", 0.7514, 0.693, 0.7401], ["O", 0.7456, 0.8043, 0.9208], ["Be", 0.9415, 0.6146, 0.6509], ["Be", 0.5954, 0.6857, 0.6495], ["Be", 0.8211, 0.8269, 0.9517], ["Ga", 0.8203, 0.0275, 0.7455], ["Ga", 0.1739, 0.9982, 0.6449], ["O", 0.1415, 0.8623, 0.871], ["O", 0.5673, 0.3004, 0.754], ["O", 0.011, 0.9897, 0.631], ["Ga", 0.6968, 0.4102, 0.7846], ["O", 0.3538, 0.4437, 0.9086], ["O", 0.3318, 0.1591, 0.6303], ["O", 0.9623, 0.5608, 0.8597], ["O", 0.2815, 0.6683, 0.7606], ["O", 0.916, 0.738, 0.72], ["Be", 0.6771, 0.3799, 0.9061], ["O", 0.9492, 0.5077, 0.7202], ["O", 0.982, 0.0341, 0.8357], ["Ga", 0.5284, 0.3464, 0.8513], ["O", 0.9571, 0.7736, 0.8223], ["O", 0.0312, 0.4157, 0.761], ["O", 0.5714, 0.6808, 0.6824], ["O", 0.9866, 0.1723, 0.7267], ["Be", 0.7963, 0.488, 0.8514], ["Be", 0.1852, 0.8159, 0.6887], ["Be", 0.8301, 0.4078, 0.9503], ["O", 0.9612, 0.9082, 0.7714], ["Ga", 0.3263, 0.9994, 0.8812], ["Be", 0.6083, 0.8183, 0.7025], ["O", 0.3698, 0.1747, 0.8654]]}, "definitions": "The barrier for holes is the channel's valence edge less the insulator's, and that for electrons is the insulator's conduction edge less the channel's. By our own rule, the glass's valence edge passes over one filled level for every 20 anions, which in oxides usually puts it 0.2 to 0.7 eV under the highest, and with nitrogen can put it further. Its conduction edge passes over up to as many empty levels that are spread over fewer than ten atoms.", "run_times": ["r²SCAN and HSE06 on the channel's crystal (8 atoms): 8 s on 16 vCPUs (Intel Xeon).", "melt, quench and vibrations of the glass with PET-MAD, 6 runs (135 atoms): 3,420 to 3,479 s each on 4 vCPUs (AMD EPYC).", "r²SCAN relaxation of the glass in the DFT code, 6 runs (135 atoms): 154 to 451 s each on 16 vCPUs (AMD EPYC).", "levels of the glass in the DFT code, once with HSE06 and twice with dielectric-dependent PBE0, 6 runs (135 atoms): 289 to 646 s each on 16 vCPUs (AMD EPYC, Intel Xeon).", "melt and quench of the insulator on the channel with PET-MAD, 10 runs (306 atoms): 882 to 3,652 s each on 16 vCPUs (AMD EPYC, Intel Xeon).", "r²SCAN relaxation of the stack in the DFT code, 10 runs (402 atoms): 173 to 358 s each on 16 vCPUs (AMD EPYC, Intel Xeon)."]}